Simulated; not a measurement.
{"film": "TiSi2", "face": "C49-TiSi₂(021)", "precursor": "TiCl4", "co_reactants": ["Si2Cl6", "H2"], "about": "A calculated cycle of thermal atomic layer deposition (ALD), in growth on one face of the film itself, so it says nothing of nucleation on another material. Its values are calculated, and use a measurement only where they say so. The precursor and the process may never have been tried, and volatility wasn't calculated. * marks an adsorbed species, (g) a gas and (s) a solid. Formulas show which atoms are joined, and no multiple bonds.", "caveat": "In rev-vdW-DF2's tests of this slab with Cl, CO and an adatom, a finer k-mesh than the energies' moved an energy of adsorption by up to 0.010 eV (0.7%), a wider cell (where the site was the same) by 0.01 eV (0.8%), and more held layers by 0.04 eV (3.3%), where the percentages are of those energies' mean size. By rev-vdW-DF2's static energies this ending would take up more Si even at the film's Si-poor limit, so a lone fragment here binds to a face that would probably be partly covered. The solid TiSi2 of a cycle's reactions is the usual form, against which this one's static energy is -0.015 eV an atom in rev-vdW-DF2. The film is taken to be this form of the crystal, though it may grow in another, or be amorphous.", "series": ["Thermal ALD on C49-TiSi₂(021) with Si2Cl6 and then H2, in which the metal's precursor changes", "Thermal ALD on C49-TiSi₂(021) from TiCl4, in which the co-reactant changes", "Thermal ALD from TiCl4 and Si2Cl6 and then H2, in which the film or its face changes"], "conditions": "TiCl4 at 10 Pa for 2 s, then Si2Cl6 at 100 Pa for 10 s, then H2 at 100 Pa for 10 s, each followed by 5 s in vacuum.", "method": {"slab": "The slab was cut from the crystal at rev-vdW-DF2's lattice (a = 3.537, b = 13.585, c = 3.572 Å), and is 8.6 Å thick, with its lowest 56% of atoms held and Si outermost. In rev-vdW-DF2 it had the lowest surface energy, by only 0.1%, of 34 endings of 9 low-index faces that aren't polar, each in its smallest cell, at chemical potentials midway between those of the film's equilibria with its two neighbouring solids.", "dft": "Plane-wave PAW DFT in our DFT code. Each adsorbed fragment and each step was calculated alone on a slab about 11 to 14 Å wide. Learned potentials proposed poses and paths, and rev-vdW-DF2 gave the structures and the adsorbates' harmonic vibrations. r²SCAN+rVV10, optB88-vdW and RPBE are single points on those. optB88-vdW is close kin to rev-vdW-DF2, so their agreement shows little. RPBE has no dispersion, and can leave a molecule unbound on those structures, which acts as a false barrier to its landing, so its kinetics means little for bulky precursors.", "network": "The steps were listed by rule: the loss of each ligand, the scissions of small fragments, chosen transfers of H and of ligands, and the ways to volatile products. A step outside that list may be faster. A metal complex or silane that any of our cycles doses is taken only in the pose in which it lands, even where a step makes it on the face. Some have a form that is lower by 0.2 to about 2 eV, so such a step can be far too slow.", "rates": "Harmonic transition-state theory, on the adsorbates' own modes less a saddle's lowest, with those under 50 cm⁻¹ raised to that, and ideal gases with their full entropy. There's no tunnelling, and equivalent paths count once. Diffusion and a molecule's landing in its adsorbed state are assumed to have no barrier. An atom joins or leaves a solid, with no barrier, as a bare adatom. On a flat face a lone one usually lies well above the solid, so the last ligand may leave more easily at a real step or island. A metal atom can also do so with one of the face's O, as at a kink, and in a further run with one halogen. Either can give etching, which may or may not be real. Where DFT's layers of a compound film's own elements, or of Al or Zn, gather into islands, atoms also pass straight between those and the solids, which can speed etching as well as growth, though a step's values are a lone adatom's. Other atoms first have to leave theirs.", "simulation": "Our own mean-field rate equations, with 15 sites a nm² and nothing fitted to measurements, ran from the clean face for up to 100 cycles. Residues can go on building up for thousands, so even a growth that isn't marked as still changing may later fall, or stop. By-products never return, one with a metal, Si or B but no C or H leaves no faster than its vapour pressure in that functional allows (where it isn't also a reactant, and the calculated solids and 100 Pa of O2 can make it up; RPBE's is often many powers of ten above the others', and can give false etching), and the face keeps its structure. In a cycle, residues stay on top and block the face, and a solid that their chemical potentials favour is only noted. The precursor was also run by itself, on the steps that all its cycles on this face share, and once more with its metal's carbides, nitrides, oxides and phosphides free to grow and one atomic layer of the film within reach. Any carbon of its own can also become graphite, with no barrier, in a third such run, and in no other. In those three its own O, and its N except on a nitride, are crowded as its other fragments are. No other solid has a surface of its own, so the model can miss the growth of an oxide that ends a real window. The cycles ended sooner only where they repeated exactly, or were very slow to integrate. Any others are marked as still changing if their deposit varied by over 5% plus 0.005 atoms a nm² in the last 30, unless they swing. A swing's mean can depend on the time steps. The metal and each calculated compound of the film's two elements can grow, with no barrier to nucleation or to mixing, though a bare metal atom reaches a compound only through its pure solid, and one atomic layer of the earlier film can react in each cycle, or in the whole of a reactant's run by itself. Many windows rest on that depth. Si or B that nothing takes up stays adsorbed, so its dose limits itself by assumption. Bare foreign adatoms that are under 1e-20 a site name no solid, unless the face also holds islands of them, or bare carbon chains.", "crowding": "A fragment's binding weakens as in DFT's layers of it, or of one with the same two or more atoms other than H, and steeply beyond the densest, which a small cell can make too sharp for a large ligand. Any other, and NH3, is raised by the layer's spreading pressure times its van der Waals footprint, and if it's volatile by at most its binding. Any attraction in DFT's layers is left out, unless single atoms gather into islands. A gas with a calculated vapour pressure counts as volatile above 1e-4 Pa, a sharp switch that can itself start or stop the growth. Only this cycle's own layers lend their curves, so another cycle on this face may crowd the same fragment differently. A molecule that may lie on top of the layer takes almost no room, so one that evaporates slowly can pile up past a layer. A metal complex's saddle is raised as its reactants are, and any other by the mean of its two sides. There are no hydrogen bonds between unlike species, so NH3 and H2O are hindered too much. In 5678 of our rev-vdW-DF2 calculations of a fragment or a saddle in a layer of another, made after this rule was chosen, the mean rise was 0.52 eV, and 0.80 eV by this rule, whose mean error was 0.50 eV (77% of the rises' mean size). 40% of those layers were of O, CO, Cl or F, and 75% on pure metals. A full layer can jam, since a step's products need their whole size in it, which can give a false lack of growth. Growth can be very sensitive to those sizes: making one residue 7% smaller cut one cycle's a hundredfold, and giving fragments that differ only in H their own sizes, in place of one, moved some onsets by over 200 K, in several functionals alike. The model also assumes that H crowds only H, that bare metal atoms crowd only each other, that a co-reactant's own O, N, halogen, Si, B, Al or Zn species crowd only each other (but for O beside a halide or oxide precursor), and that all the rest crowd each other. In DFT's layers those groups do crowd each other. The assumption stands in for a real layer's defects and for reactions on top of it, so the groups' amounts can add up to more than a real face holds. One further run has a single group."}, "checks_against_measurements": ["This model missed our pass mark against published processes (70% of each outcome right, and temperatures within 50 K, better than guessing their median and 75% in order). So did an earlier version, whose cases guided its changes. It ran at its own doses, on flat faces, and is fitted to no case, but wasn't built blind to any. Growth counted, self-limited or not, at any temperature that the paper tried, unless one foreign solid stayed favoured. The figures are rev-vdW-DF2's. Its new cases are too few for a pass. Of 6 processes that grew the metal, it grew it in 3, but all of those are just old cases with one more dose. In 6 that grew an oxide or a nitride, it grew no metal, but nothing else either. For 7 precursors, its temperatures of decomposition were a mean 219 K from the published ones (42% of the absolute temperature; +162 K with its sign), or 120 K (23%; +40 K) if their carbon can become graphite, against 85 K for guessing their median. Many of the published ones are only upper bounds, and one is disputed. On the old cases, which are no test of the changes, it grew the metal in 19 of the 24 that did (RPBE in 4, and rev-vdW-DF2 in 2 if every adsorbate crowds every other), and wrongly in 3 of the 11 that didn't. It was off by 78 K (16%; +58 K) in 18 lowest reported temperatures of growth, against 47 K for guessing, and by 267 K (50%; +255 K) in 8 of decomposition, or 126 K (24%; +37 K) with graphite, against 86 K. Temperatures outside 50 to 650 °C count as those ends, and without graphite 9 of the 15 precursors didn't decompose below 650 °C. Most of the processes that grew the metal burn the ligands of Ru, Rh or Ir, and none confirms the model's growth from a chloride, or of a silicide or an aluminide.", "The model also missed our pass mark on published processes for Co, Cu, Ni, Pt, W and four nitrides, with no silicide or aluminide among them. They were listed beforehand, but the model was then changed after runs on closely related cycles, and a few weren't calculated. In rev-vdW-DF2 it grew the metal in 13 of 15 that did (7 if every adsorbate crowds every other, and 4 in RPBE), though two of those were only a Cu precursor's own decomposition. The count stayed at 13 until more of nitrogen's steps were added, which made it 14, but that came after these results had been seen, so the gain is no test. It grew the metal in just 2 of 12 more that had been set aside as poorer tests. It grew a conducting nitride in 2 of 10 that did, and only from 450 °C. Of 28 that gave an oxide, another nitride or nothing, it wrongly grew the conductor in 11 (4 with that crowding), and nothing in 14. With O₂ or O₃ as the only co-reactant, all 12 processes of Co, Cu, Ni and W really gave oxides, but it gave the metal in 7. It was off by a mean 122 K (23% of the absolute temperature; +89 K with its sign) in 11 lowest reported temperatures of growth, most of all on the nitrides, against 79 K for guessing their median. In 11 temperatures of decomposition, many only bounds and none on Cu or Ni, it was off by 264 K (51%; +264 K), or 135 K (26%; +84 K) with graphite, against 66 K. Those figures count as 650 °C the 2 that didn't grow below that, and the 7 that didn't decompose (1 with graphite).", "Against the tabulated enthalpies of 26 whole reactions of 12 precursors (halides, carbonyls and RuO₄), for each molecule of precursor, the mean absolute error was 1.57 eV (47% of the mean size) in rev-vdW-DF2, 1.59 (47%) in r²SCAN+rVV10, 1.94 (57%) in optB88-vdW and 1.76 (52%) in RPBE. Every one was too far uphill in every method, so the methods' spread doesn't show this error. VASP repeated three of them in all but RPBE, and was a further 0.05 to 0.36 eV uphill (2% to 13% of the error). In rev-vdW-DF2, 93 differences between them of over 0.3 eV (5.1 on average) were 15% off, and 95% had the right sign. So rev-vdW-DF2 missed our pass mark (0.5 eV and 15%). For 3 that burn two precursors' ligands, the mean absolute error was 5.53 eV (8.9% of the mean size) in rev-vdW-DF2, 4.46 (7.1%) in r²SCAN+rVV10, 5.67 (9.1%) in optB88-vdW and 4.88 (7.8%) in RPBE. So rev-vdW-DF2 missed our pass mark (the same).", "Against 15 barriers of small molecules on Ru, Rh, Ir and NiAl, derived from measurements (three are those of functionals that match molecular beams, one of them RPBE), the mean absolute error was 0.41 eV (46% of the mean size) in rev-vdW-DF2, 0.50 (55%) in r²SCAN+rVV10, 0.35 (39%) in optB88-vdW and 0.16 (18%) in RPBE. On average rev-vdW-DF2 put the 7 from the gas 0.56 eV (77%) too low, the 5 splittings on the surface 0.29 eV (31%) too low and the 3 recombinations 0.28 eV (22%) too high. In rev-vdW-DF2, 29 differences between them of over 0.2 eV (0.87 on average) were 58% off, and 86% had the right sign. So rev-vdW-DF2 missed our pass mark (0.2 eV and 25%, with differences under 50% off and 85% right in sign). RPBE met it. Trends between faces are barely tested. No measured case had a halogen, a precursor or a large ligand, or was on Mo or a silicide.", "Against 9 binding energies of H, O and small molecules on Ru, Rh and Ir, derived from measurements, the mean absolute error was 0.33 eV (29% of the mean size) in rev-vdW-DF2, 0.49 (43%) in r²SCAN+rVV10, 0.33 (29%) in optB88-vdW and 0.29 (25%) in RPBE. In rev-vdW-DF2, all of them were too strong. RPBE's error is mostly that of NH₃ and two alkanes, which it binds too weakly or not at all. In rev-vdW-DF2, 7 differences between them of over 0.2 eV (0.61 on average) were 25% off, and 100% had the right sign. So rev-vdW-DF2 missed our pass mark (0.2 eV and 25%, with differences under 50% off and 85% right in sign). Trends between faces are barely tested. No measured case had a halogen, a precursor or a large ligand, or was on Mo or a compound."], "this_network": {"fragments": 27, "steps": {"with a saddle": 31, "with no saddle on their lowest proposed path": 1, "with an estimated top": 4, "dropped, since a fragment of theirs falls apart by itself": 1}, "layers": 7}, "how_steps_are_given": "Each functional's list is the reaction energy and the barrier (electronic, in eV), and log10 of the rate constant per second at 200, 300 and 400 °C. All are for the bare face, and count from reactants that lie apart, so crowding changes them. A rate is the constant times each reactant's coverage, and a landing's is for one site at its dose's pressure. The bonds and the prefactor are rev-vdW-DF2's, and the prefactor goes with the electronic barrier at 300 °C. The lists of fastest steps rank only scissions, chosen transfers and desorption, and not additions or most other reverse steps, which may be faster.", "cycle": {"simulation": "rev-vdW-DF2's at 400 °C", "outcome": "no growth of TiSi2", "route": "A closed route for one unit of film, which doesn't run at any useful rate. It's pieced together from the commonest steps in any of that simulation's cycles, with a preference for taking up a co-reactant and for ordinary by-products.", "net": {"reaction": "TiCl4(g) + Si2Cl6(g) + 5 H2(g) → TiSi2(s) + 10 HCl(g)", "electronic energy, and free energy at 200, 300 and 400 °C with each gas at 1 bar, in eV": {"rev-vdW-DF2": [7.47, 5.33, 4.88, 4.45], "r²SCAN+rVV10": [7.93, 5.79, 5.35, 4.91], "optB88-vdW": [8.28, 6.15, 5.7, 5.27], "RPBE": [7.11, 4.97, 4.53, 4.1]}, "agreement": "The functionals agree on the sign at 300 °C, where they differ by up to 1.17 eV, or 23% of its mean size.", "by_other_methods": {"about": "Enthalpy at 298 K, partly from measurement. The gases and the solid's free atoms are in each method, in Gaussians, with rev-vdW-DF2's vibrations. The atoms condense by their elements' measured enthalpies of sublimation (CRC Handbook, 2000), and a compound forms from its elements in rev-vdW-DF2. It has no spin–orbit coupling, whose lowering of a heavy atom would put deposition further downhill. No rate or simulation uses it. Against the tabulated enthalpies of 12 reductions of gaseous halides and oxides by H₂, the mean absolute error was 0.46 eV (20% of the mean size) in ωB97M-V, 0.55 (23%) in ωB97M(2) and 0.35 (15%) in CCSD(T). So ωB97M-V missed our pass mark (0.5 eV and 15%). On the 26 reactions by which the slabs' methods were checked, the mean absolute error was 0.72 eV (21% of the mean size) in ωB97M-V, 0.85 (25%) in ωB97M(2) and 0.32 (9.4%) in CCSD(T). On the 3 that burn ligands, the mean absolute error was 1.68 eV (2.7% of the mean size) in ωB97M-V, 1.68 (2.7%) in ωB97M(2) and 0.32 (2.1%) in CCSD(T) (on the 1 that gave a value). No scored case had Rh or Ir.", "enthalpy_at_25_°C_eV": {"CCSD(T)": 6.56, "ωB97M-V": 6.34, "ωB97M(2)": 6.6}}}, "doses": [{"dose": "TiCl4", "sum": "TiCl4(g) → TiCl* + 3 Cl*", "steps": [{"step": "TiCl4(g) → TiCl4*", "rev-vdW-DF2": [-0.44, 0.0, 3.8, 3.7, 3.7], "r²SCAN+rVV10": [-0.45, 0.0, 3.8, 3.7, 3.7], "optB88-vdW": [-0.56, 0.0, 3.8, 3.7, 3.7], "RPBE": [0.24, 0.24, -2.0, -1.3, -0.8]}, {"step": "TiCl4* → TiCl3* + Cl*", "rev-vdW-DF2": [-1.39, 0.0, 12.5, 12.4, 12.3], "r²SCAN+rVV10": [-1.55, 0.0, 12.9, 12.7, 12.6], "optB88-vdW": [-1.29, 0.02, 11.7, 11.8, 11.8], "RPBE": [-0.34, 0.54, 6.2, 7.2, 7.9], "bonds_at_the_saddle": "Ti–Cl 2.37 Å", "log10_prefactor": 12.4}, {"step": "TiCl3* → TiCl2* + Cl*", "rev-vdW-DF2": [-0.18, 0.45, 8.2, 9.0, 9.6], "r²SCAN+rVV10": [-0.18, 0.53, 7.3, 8.3, 9.0], "optB88-vdW": [-0.02, 0.43, 8.4, 9.2, 9.7], "RPBE": [-0.4, 0.09, 12.0, 12.2, 12.3], "bonds_at_the_saddle": "Ti–Cl 3.35 Å", "log10_prefactor": 13.0}, {"step": "TiCl2* → TiCl* + Cl*", "rev-vdW-DF2": [-0.32, 0.29, 9.6, 10.2, 10.5], "r²SCAN+rVV10": [-0.4, 0.14, 11.2, 11.5, 11.7], "optB88-vdW": [-0.3, 0.27, 9.9, 10.4, 10.7], "RPBE": [-0.35, 0.02, 12.5, 12.6, 12.6], "bonds_at_the_saddle": "Ti–Cl 3.16 Å", "log10_prefactor": 12.7}]}, {"dose": "Si2Cl6", "sum": "TiCl* + Si2Cl6(g) → TiSi2(s) + 7 Cl*", "steps": [{"step": "Si2Cl6(g) → Si2Cl6*", "rev-vdW-DF2": [-0.48, 0.0, 4.7, 4.4, 4.0], "r²SCAN+rVV10": [-0.49, 0.0, 4.7, 4.5, 4.1], "optB88-vdW": [-0.64, 0.0, 4.7, 4.7, 4.6], "RPBE": [0.4, 0.4, -4.2, -3.2, -2.5]}, {"step": "Si2Cl6* → SiCl2SiCl3* + Cl*", "rev-vdW-DF2": [-1.21, 0.42, 8.0, 8.8, 9.3], "r²SCAN+rVV10": [-1.3, 0.58, 6.3, 7.4, 8.1], "optB88-vdW": [-1.14, 0.5, 7.2, 8.1, 8.8], "RPBE": [-0.65, 0.9, 3.0, 4.6, 5.8], "bonds_at_the_saddle": "Si–Cl 2.29 Å", "log10_prefactor": 12.5}, {"step": "SiCl2SiCl3* → SiCl3* + SiCl2*", "rev-vdW-DF2": [-0.61, 0.55, 6.9, 7.9, 8.6], "r²SCAN+rVV10": [-0.71, 0.75, 4.9, 6.2, 7.2], "optB88-vdW": [-0.51, 0.65, 5.9, 7.1, 8.0], "RPBE": [-0.48, 0.75, 4.8, 6.2, 7.2], "bonds_at_the_saddle": "Si–Si 2.71 Å", "log10_prefactor": 12.8}, {"step": "SiCl3* → SiCl2* + Cl*", "rev-vdW-DF2": [-0.6, 0.35, 8.8, 9.5, 9.9], "r²SCAN+rVV10": [-0.65, 0.55, 6.8, 7.8, 8.5], "optB88-vdW": [-0.5, 0.42, 8.1, 8.8, 9.4], "RPBE": [-0.47, 0.42, 8.1, 8.9, 9.4], "bonds_at_the_saddle": "Cl–Si 2.39 Å", "log10_prefactor": 12.6}, {"step": "SiCl2* → SiCl* + Cl*", "times": "2", "rev-vdW-DF2": [-0.72, 0.4, 8.2, 9.0, 9.5], "r²SCAN+rVV10": [-0.73, 0.6, 6.2, 7.3, 8.0], "optB88-vdW": [-0.6, 0.45, 7.7, 8.5, 9.1], "RPBE": [-0.56, 0.66, 5.4, 6.7, 7.5], "bonds_at_the_saddle": "Si–Cl 2.38 Å", "log10_prefactor": 12.5}, {"step": "SiCl* → Cl* + Si*", "times": "2", "rev-vdW-DF2": [-0.18, 0.71, 5.0, 6.3, 7.2], "r²SCAN+rVV10": [-0.22, 0.82, 3.9, 5.4, 6.4], "optB88-vdW": [-0.23, 4.7, 6.0, 7.0], "RPBE": [0.05, 0.78, 4.3, 5.7, 6.7], "bonds_at_the_saddle": "Si–Cl 2.57 Å", "log10_prefactor": 12.6}, {"step": "TiCl* → Ti* + Cl*", "rev-vdW-DF2": [0.67, 1.21, -0.9, 1.4, 2.9], "r²SCAN+rVV10": [0.66, 1.35, -2.4, 0.1, 1.9], "optB88-vdW": [1.2, -0.8, 1.4, 3.0], "RPBE": [0.89, 1.53, -4.3, -1.5, 0.5], "bonds_at_the_saddle": "Ti–Cl 2.95 Å", "log10_prefactor": 12.0}, {"step": "Ti* → Ti(s)", "reaction_energy_eV": {"rev-vdW-DF2": 0.47, "r²SCAN+rVV10": 0.6, "optB88-vdW": 0.43, "RPBE": 0.49}}, {"step": "1/2 Ti(s) + Si* → 1/2 TiSi2(s)", "times": "2", "reaction_energy_eV": {"rev-vdW-DF2": -0.81, "r²SCAN+rVV10": -0.82, "optB88-vdW": -0.71, "RPBE": -0.78}}]}, {"dose": "H2", "sum": "5 H2(g) + 10 Cl* → 10 HCl(g)", "steps": [{"step": "H2(g) → H2*", "times": "5", "rev-vdW-DF2": [-0.05, 0.0, 5.8, 5.7, 5.7], "r²SCAN+rVV10": [-0.04, 0.0, 5.8, 5.7, 5.7], "optB88-vdW": [-0.06, 0.0, 5.8, 5.7, 5.7], "RPBE": [0.01, 0.01, 5.8, 5.7, 5.7]}, {"step": "H2* → 2 H*", "times": "5", "note": "Its top is the highest of several saddles.", "rev-vdW-DF2": [-0.77, 0.18, 8.2, 8.5, 8.7], "r²SCAN+rVV10": [-0.99, 0.16, 8.4, 8.7, 8.9], "optB88-vdW": [-0.72, 0.2, 8.0, 8.4, 8.6], "RPBE": [-0.57, 0.27, 7.2, 7.7, 8.1], "bonds_at_the_saddle": "H–H 0.77 Å", "log10_prefactor": 10.1}, {"step": "Cl* + H* → HCl*", "times": "10", "rev-vdW-DF2": [1.66, 1.71, -4.5, -1.3, 0.9], "r²SCAN+rVV10": [1.87, 1.92, -6.7, -3.1, -0.7], "optB88-vdW": [1.63, 1.7, -4.3, -1.2, 1.0], "RPBE": [1.31, 1.49, -2.0, 0.7, 2.6], "bonds_at_the_saddle": "Cl–H 1.43 Å", "log10_prefactor": 13.7}, {"step": "HCl* → HCl(g)", "times": "10", "rev-vdW-DF2": [0.25, 0.25, 11.9, 12.2, 12.4], "r²SCAN+rVV10": [0.24, 0.24, 11.9, 12.2, 12.4], "optB88-vdW": [0.28, 0.28, 11.5, 11.9, 12.2], "RPBE": [0.01, 0.01, 13.0, 13.1, 13.1], "log10_prefactor": 14.4}]}]}, "competing_reactions": {"fastest_steps_of_each_reactant_and_ligand": {"TiCl4*": [{"step": "TiCl4* → TiCl3* + Cl*", "values": "as above"}, {"step": "TiCl4* → TiCl4(g)", "rev-vdW-DF2": [0.44, 0.44, 11.6, 12.2, 12.6], "r²SCAN+rVV10": [0.45, 0.45, 11.5, 12.1, 12.5], "optB88-vdW": [0.56, 0.56, 10.3, 11.2, 11.7], "RPBE": [-0.24, 0.0, 13.0, 13.1, 13.1], "log10_prefactor": 16.1}, {"step": "TiCl4* + SiCl3* → TiCl3* + SiCl4*", "note": "Its top isn't a converged saddle, but is held where a learned potential's was. In DFT further bonds parted beyond its top.", "rev-vdW-DF2": [-0.18, 0.02, 11.8, 11.9, 11.9], "r²SCAN+rVV10": [-0.26, 0.03, 11.7, 11.8, 11.8], "optB88-vdW": [-0.14, 0.0, 12.1, 12.1, 12.1], "RPBE": [0.28, 0.28, 8.4, 9.0, 9.5], "log10_prefactor": 12.1}], "Si2Cl6*": [{"step": "Si2Cl6* → Si2Cl6(g)", "rev-vdW-DF2": [0.48, 0.48, 12.6, 13.1, 13.1], "r²SCAN+rVV10": [0.49, 0.49, 12.5, 13.1, 13.1], "optB88-vdW": [0.64, 0.64, 10.9, 11.9, 12.5], "RPBE": [-0.4, 0.0, 13.0, 13.1, 13.1], "log10_prefactor": 17.3}, {"step": "Si2Cl6* → SiCl2SiCl3* + Cl*", "values": "as above"}, {"step": "Si2Cl6* → 2 SiCl3*", "note": "Its top isn't a converged saddle, but is held where a learned potential's was. In DFT further bonds parted beyond its top.", "rev-vdW-DF2": [-1.22, 4.3, 5.6, 6.6], "r²SCAN+rVV10": [-1.37, 0.84, 3.2, 4.7, 5.8], "optB88-vdW": [-1.15, 0.82, 3.5, 5.0, 6.0], "RPBE": [-0.66, 1.35, -2.2, 0.3, 2.0], "log10_prefactor": 12.2}], "H2*": [{"step": "H2* → H2(g)", "rev-vdW-DF2": [0.05, 0.05, 11.1, 11.0, 11.0], "r²SCAN+rVV10": [0.04, 0.04, 11.2, 11.1, 11.0], "optB88-vdW": [0.06, 0.06, 11.0, 10.9, 10.9], "RPBE": [-0.01, 0.0, 11.7, 11.5, 11.4], "log10_prefactor": 11.5}, {"step": "H2* → 2 H*", "values": "as above"}, {"step": "H2* + Cl* → HCl* + H*", "rev-vdW-DF2": [0.89, 1.4, -4.9, -2.3, -0.6], "r²SCAN+rVV10": [0.87, 1.47, -5.5, -2.9, -1.0], "optB88-vdW": [0.91, 1.44, -5.2, -2.6, -0.8], "RPBE": [1.49, -5.7, -3.0, -1.2], "bonds_at_the_saddle": "H–H 0.86 Å, H–Cl 1.77 Å", "log10_prefactor": 10.0}]}, "the_precursor_alone": {"about": "One dose and purge of the precursor on the clean face at 400 °C, in rev-vdW-DF2's simulation.", "gases_given_off_less_taken_up_per_nm2": {"TiCl4(g)": -2.2, "TiCl3(g)": 2.0, "SiCl2(g)": 0.03}, "left_on_each_nm2": {"Si*": 3.8, "Cl*": 2.5, "TiCl*": 0.3}, "one_of_its_routes": "TiCl4(g) → TiCl3(g) + Cl*", "steps": [{"step": "TiCl4(g) → TiCl4*", "values": "as above"}, {"step": "TiCl4* → TiCl3* + Cl*", "values": "as above"}, {"step": "TiCl3* → TiCl3(g)", "rev-vdW-DF2": [2.46, 2.46, -7.1, -2.7, 0.3], "r²SCAN+rVV10": [2.42, 2.42, -6.6, -2.3, 0.6], "optB88-vdW": [2.48, 2.48, -7.3, -2.9, 0.2], "RPBE": [0.9, 0.9, 9.5, 11.0, 12.0], "log10_prefactor": 18.9}]}, "by_thermodynamics": {"about": "Each reactant's most favourable overall reaction by itself or with the film, whatever its rate, among the calculated solids and this network's gases, by rev-vdW-DF2's free energy at 300 °C.", "TiCl4": "none", "Si2Cl6": {"reaction": "3/2 TiSi2(s) + Si2Cl6(g) → 5 Si(s) + 3/2 TiCl4(g)", "electronic energy, and free energy at 200, 300 and 400 °C with each gas at 1 bar, in eV": {"rev-vdW-DF2": [-0.51, -0.89, -0.96, -1.03], "r²SCAN+rVV10": [-0.49, -0.87, -0.95, -1.02], "optB88-vdW": [-1.12, -1.5, -1.57, -1.64], "RPBE": [-0.65, -1.03, -1.1, -1.17]}, "agreement": "The functionals agree on the sign at 300 °C, where they differ by up to 0.62 eV, or 54% of its mean size."}, "H2": "none"}, "decomposition_in_the_gas": {"method": "Single points in Gaussian bases in our DFT code, on PBE0-D3(BJ) structures, for the single steps that a search with the learned potential OrbMol-v2 found likeliest. Saddles have transition-state theory's rates, and bonds that break without one a ceiling, from rejoining at every collision. The rates are for 10 Pa of the vapour in 100 Pa of N2, and are forward ones alone, so less is lost where the products rejoin. Surfaces, chains and routes of several steps aren't counted, and can be far faster. Against 5 measured rates of silanes' and aluminium alkyls' eliminations at high pressure, the rates were off by a mean factor of 18.1 in ωB97M-V, 19.8 in PBE0-D3(BJ) and 86.0 in r²SCAN-D4. As free-energy barriers, in ωB97M-V, 8 differences between them of over 0.2 eV (0.68 on average) were 29% off, and 100% had the right sign. So ωB97M-V missed our pass mark (tenfold, with differences under 50% off and 85% right in sign). No transition metal's rate was checked, nor the slowing at low pressure. These rates aren't in the simulation.", "TiCl4": {"fastest_at_400_°C": "TiCl4 → TiCl3 + Cl", "log10 of a ceiling on the calculated channels' forward rate per second at 200, 300 and 400 °C": {"ωB97M-V": [-22.1, -15.8, -11.4], "PBE0-D3(BJ)": [-23.9, -17.2, -12.6], "r²SCAN-D4": [-27.6, -20.2, -15.1], "ωB97M(2)": [-24.8, -17.9, -13.2], "CCSD(T)": [-24.4, -17.6, -13.0]}}, "Si2Cl6": {"fastest_at_400_°C": "Si2Cl6 → SiCl4 + SiCl2", "log10 of the calculated channels' forward rate per second at 200, 300 and 400 °C": {"ωB97M-V": [-7.2, -3.5, -1.0], "PBE0-D3(BJ)": [-7.7, -3.9, -1.3], "r²SCAN-D4": [-7.7, -4.0, -1.3], "ωB97M(2)": [-8.3, -4.4, -1.7], "CCSD(T)": [-8.8, -4.8, -2.1]}}, "H2": {"fastest_at_400_°C": "H2 → 2 H", "log10 of a ceiling on the calculated channels' forward rate per second at 200, 300 and 400 °C": {"ωB97M-V": [-39.8, -31.6, -25.8], "PBE0-D3(BJ)": [-38.0, -30.1, -24.5], "r²SCAN-D4": [-39.4, -31.3, -25.6], "ωB97M(2)": [-39.8, -31.6, -25.8], "CCSD(T)": [-40.2, -31.9, -26.1]}}}}, "simulated_growth": {"about": "Simulated every 25 °C. Growth is the metal's atoms a nm² in the last cycle, and counts from 0.15. It's unlimited, as in chemical vapour deposition, if it's over 30 or if a dose of the precursor by itself still deposits over a quarter as much after 200 to 1,900 s of it, on the shared steps, which lack any traps or routes that this cycle's add. That deposit may then still be changing, by tenfold or more. What one reactant deposits otherwise is named at about that share, and etching is a net loss of the metal. Such rates assume an endless supply of gas. Self-limited growth needn't be saturated, since the cycle may clear the residues that stop a reactant by itself. A window is where growth is self-limited, the metal's share of the deposit is within 9 at.% of the film's, the precursor doesn't go on depositing with its residues, and no foreign solid is named. One is named only if it's favoured at the end of every dose (in unlimited growth, of the precursor's), among the elements and the incomplete set of compounds, nearly all binary, that were calculated. The face also has to hold over one atom a nm² of each of its foreign elements, even if only in whole ligands, so a solid may be favoured within a window too. Of several, the one that gains most for each of its atoms is named, though another may be more stable. All four functionals put every checked deposition from a halide, a carbonyl or RuO4 too far uphill, by about half of its enthalpy's mean size, so a lack of growth, or etching, may be false even where they agree.", "rev-vdW-DF2": {"outcomes": {"50 to 425 °C": "no growth of TiSi2", "450 to 500 °C": "etching", "525 to 650 °C": "etching; a dose converts or removes nearly all of the main solid within reach, so the amounts may depend on that assumed depth"}, "°C": [100, 150, 200, 250, 300, 350, 400], "Ti in a cycle": [0, 0, 0, 0, 0.0095, 0.026, -0.017], "Si in a cycle": [0, 0, 0, 0, 0.0073, 0.026, -0.033], "Ti from the precursor alone": [0, 0.0095, 0, 0, -0.011, -0.022, "etches all within reach"], "at_400_°C_where_the_cycles_give_no_growth": {"left_on_each_nm2": {"Si*": 3.8, "Cl*": 0.61, "TiCl*": 0.058}, "most_limiting_step": "None was confirmed. Making Cl* + H* → HCl* ten times faster both ways raises the growth a few cycles later from -0.017 to 0.12, the most of 10 tried that pile up no residue, but that gain fades. Over the last 20 of 200 more cycles the mean growth is 0.0016 with that haste, and -0.017 without. No other step was followed so long."}}, "r²SCAN+rVV10": {"outcomes": {"50 to 350 °C": "no growth of TiSi2", "375 to 475 °C": "etching", "500 to 650 °C": "etching; a dose converts or removes nearly all of the main solid within reach, so the amounts may depend on that assumed depth"}, "°C": [100, 150, 200, 250, 300, 350, 400], "Ti in a cycle": [0, 0, 0, -0.022, -0.019, -0.098, -0.34], "Si in a cycle": [0, 0, 0, 0, -0.038, -0.2, -0.67], "Ti from the precursor alone": [0, 0, 0.0058, -0.04, -0.024, "etches all within reach", "etches all within reach"], "still_changing_in_the_last_cycle": "275 to 300 °C", "at_350_°C_where_the_cycles_give_no_growth": {"left_on_each_nm2": {"Si*": 9.7, "Cl*": 3.7}}}, "optB88-vdW": {"outcomes": {"50 to 375 °C": "no growth of TiSi2", "400 to 475 °C": "etching", "500 to 650 °C": "etching; a dose converts or removes nearly all of the main solid within reach, so the amounts may depend on that assumed depth"}, "°C": [100, 150, 200, 250, 300, 350, 400], "Ti in a cycle": [0, 0, 0, 0, 0, -0.036, -0.33], "Si in a cycle": [0, 0, 0, 0, 0, -0.072, -0.66], "Ti from the precursor alone": [0, 0.015, 0, 0, -0.019, "etches all within reach", "etches all within reach"], "at_375_°C_where_the_cycles_give_no_growth": {"left_on_each_nm2": {"Si*": 4.2, "Cl*": 0.95, "TiCl*": 0.051}}}, "RPBE": {"outcomes": {"50 to 650 °C": "no growth of TiSi2"}, "°C": [100, 150, 200, 250, 300, 350, 400], "Ti in a cycle": [0, 0, 0, 0, 0, 0, 0], "Si in a cycle": [0, 0, 0, 0, 0, 0, 0], "Ti from the precursor alone": [0, 0, 0, 0, 0, 0, 0], "at_400_°C_where_the_cycles_give_no_growth": {"left_on_each_nm2": {"Si*": 3.8}, "most_limiting_step": "TiCl4* → TiCl3* + Cl*, in the dose and purge of TiCl4. Its barrier on the bare face is 0.54 eV. Made ten times faster both ways, it raises the growth a few cycles later from 1.6e-05 to 9.5e-05, the most of 5 tried that pile up no residue. Over the last 20 of 200 more cycles the mean growth is 0.00016 with that haste, and 1.6e-05 without."}}, "rev-vdW-DF2, if every adsorbate crowds every other": {"50 to 400 °C": "no growth of TiSi2", "425 to 525 °C": "etching", "550 to 650 °C": "etching; a dose converts or removes nearly all of the main solid within reach, so the amounts may depend on that assumed depth"}, "rev-vdW-DF2, if a metal atom can join or leave the film with one halogen, as at a kink": {"50 to 425 °C": "no growth of TiSi2", "450 to 500 °C": "etching", "525 to 650 °C": "etching; a dose converts or removes nearly all of the main solid within reach, so the amounts may depend on that assumed depth"}}, "one_simulated_cycle": {"about": "Cycle 100 of rev-vdW-DF2's simulation at 400 °C, on each nm². Only the largest amounts are given.", "doses": [{"dose": "TiCl4", "gases_given_off_less_taken_up": {"TiCl4(g)": -2.0, "TiCl3(g)": 1.9, "SiCl2(g)": 0.042}, "left_after_its_purge": {"Si*": 3.8, "Cl*": 2.6, "TiCl*": 0.24}, "change_in_solids": {"TiSi(s)": -0.1, "TiSi2(s)": 0.032}}, {"dose": "Si2Cl6", "gases_given_off_less_taken_up": {"TiCl4(g)": 0.12}, "left_after_its_purge": {"Si*": 3.8, "Cl*": 2.2, "TiCl*": 0.2}, "change_in_solids": {"TiSi(s)": -0.16, "TiSi2(s)": 0.085}}, {"dose": "H2", "gases_given_off_less_taken_up": {"HCl(g)": 1.7, "H2(g)": -0.86}, "left_after_its_purge": {"Si*": 3.8, "Cl*": 0.61, "TiCl*": 0.058}, "change_in_solids": {"TiSi(s)": 0.26, "TiSi2(s)": -0.13}}]}, "simulated_window_up_to_400_°C": {"rev-vdW-DF2": "none", "r²SCAN+rVV10": "none", "optB88-vdW": "none", "RPBE": "none", "agreement": "No functional has one.", "rev-vdW-DF2, if every adsorbate crowds every other": "none", "rev-vdW-DF2, if a metal atom can join or leave the film with one halogen, as at a kink": "none"}}